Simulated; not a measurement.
{"fragment": "SiI2", "formula": "SiI2", "face": "Mo(110)", "about": "Part of a network of reactions for the thermal atomic layer deposition of Mo on itself. The slab was cut from the crystal at rev-vdW-DF2's lattice (a = 3.149 Å), and is 6.7 Å thick, with its lowest 50% of atoms held. In rev-vdW-DF2's tests of this slab with Cl, CO and an adatom, a finer k-mesh than the energies' moved an energy of adsorption by up to 0.03 eV (1.5%), a wider cell (where the site was the same) by 0.02 eV (0.8%), and more held layers by 0.02 eV (0.9%), where the percentages are of those energies' mean size. ", "method": "Plane-wave PAW DFT. rev-vdW-DF2 made the structures and vibrations, from starts that learned potentials proposed, and r²SCAN+rVV10, optB88-vdW and RPBE are single points on those structures. optB88-vdW is close kin to rev-vdW-DF2, so their agreement shows little, and RPBE has no dispersion, so it binds large fragments too weakly. A star marks what is adsorbed. Each fragment is alone in its cell on a clean face, where a film that grows is crowded and rough. Energies are electronic, with no zero-point energy unless they say so. The slab is Mo64, with its lowest 32 atoms held, in a cell of 1.12 nm² by 22.5 Å, with a dipole correction. Its k-mesh is 2×2 shifted for structures and 3×3 for energies, which are extrapolated from a Gaussian smearing of 0.2 eV. Each energy had a search for lower electronic states. rev-vdW-DF2's also tested for a magnet, and the other methods have spin only where it found one. Free molecules and solids were relaxed in rev-vdW-DF2 too, in cells and meshes of their own, and each method has one cutoff for them and the slab. Atoms count as bonded within 1.22 times the sum of their covalent radii plus 0.1 Å, and hollows of different stacking aren't told apart. Wavenumbers are with the slab held still, so by the reduced mass the stretch of a bond to one of its atoms is too low, by up to about half where that atom is much the lighter.", "search": "The learned potential PET-MAD relaxed 112 starts, which were made by docking it at random sites. Another learned potential relaxed 144 more starts. DFT relaxed 2 of the proposed structures.", "known_errors": ["Against 9 binding energies of H, O and small molecules on Ru, Rh and Ir, derived from measurements, the mean absolute error was 0.33 eV (29% of the mean size) in rev-vdW-DF2, 0.49 (43%) in r²SCAN+rVV10, 0.33 (29%) in optB88-vdW and 0.29 (25%) in RPBE. In rev-vdW-DF2, all of them were too strong. RPBE's error is mostly that of NH₃ and two alkanes, which it binds too weakly or not at all. In rev-vdW-DF2, 7 differences between them of over 0.2 eV (0.61 on average) were 25% off, and 100% had the right sign. So rev-vdW-DF2 missed our pass mark (0.2 eV and 25%, with differences under 50% off and 85% right in sign). Trends between faces are barely tested. No measured case had a halogen, a precursor or a large ligand, or was on Mo or a compound.", "A random 75 early fragments were searched again, about three times as hard and from another seed. In rev-vdW-DF2 that found a state over 0.1 eV lower (3% of a mean formation energy) in 6 of them, by at most 0.8 eV. The larger ones among them had had about 50 to 65 starts on PET-MAD, where later ones have 112."], "first_starts_that_became_something_else_on_PET-MAD": {"2 I* + Si*": 93, "SiI* + I*": 19}, "outcome": "No minimum was found in which it stays whole. In rev-vdW-DF2 the lowest of its starts relaxed to 2 I* + Si*.", "run_times": ["a search for a fragment's poses with the learned potential PET-MAD (67 atoms): 213 s on 16 vCPUs (AMD EPYC).", "relaxations with a learned potential, and not DFT (67 atoms): 19 s on one shared H100.", "rev-vdW-DF2 relaxation of a slab, 3 runs (64 to 67 atoms): 29 to 72 s each on 16 vCPUs (AMD EPYC).", "rev-vdW-DF2 single point on a slab, with a search for lower electronic states, 2 runs (64 atoms): 19 to 242 s each on 16 vCPUs (AMD EPYC).", "r²SCAN+rVV10 single point on a slab, with a search for lower electronic states (64 atoms): 123 s on 16 vCPUs (AMD EPYC).", "optB88-vdW single point on a slab, with a search for lower electronic states (64 atoms): 37 s on 16 vCPUs (AMD EPYC).", "RPBE single point on a slab, with a search for lower electronic states (64 atoms): 32 s on 16 vCPUs (AMD EPYC)."]}